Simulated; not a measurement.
{"formula": "Li2O", "space_group": "Fm-3m", "property": "point defect", "of": {"defect": "Zn on Li's site"}, "method": {"name": "HSE06 supercell at one k-point, with the atoms held where r²SCAN left them after a search in PBEsol, and corrected for its size", "program": "VASP 6.6.1, with our DFT code for the band gap and the permittivities, and pydefect 0.10.1 for the correction", "known_error": "Twenty donors' levels were 0.13 eV from measured ones on average, but the eight deeper than 0.1 eV were 0.3 off and the worst 1.2."}, "notes": ["Only the nearest neighbours are listed, so longer bonds may be left out.", "The remaining notes are on the crystal's structure and ground state.", "The gap in r²SCAN is typically 20 to 30% too narrow, by our tests."], "caution": "Some of these results are doubtful; see the notes after them.", "structure": {"cell": {"a": 4.573}, "sites": [["Li", "8c", 0.25, 0.25, 0.25], ["O", "4a", 0, 0, 0]], "relaxed_in": "r²SCAN", "starting_structure": "a measured one from the Crystallography Open Database"}, "values": {"host_band_gap_eV": 6.66, "stable_charges": [1, 0, -1], "transition_levels": [{"charges": "+1/0", "above_valence_band_eV": 5.62, "below_conduction_band_eV": 1.04}, {"charges": "0/-1", "above_valence_band_eV": 5.94, "below_conduction_band_eV": 0.71}]}, "ground_state": {"method": "r²SCAN", "program": "our DFT code", "energy_above_hull_meV_per_atom": 0, "magnetic_order": "none"}, "notes_on_the_results": {"notes": ["Charges from +1 to −3 were calculated, in a supercell of 81 atoms whose images lie 9.7 Å apart. There, at one mean-value k-point, away from Γ, VASP relaxed 17 defect structures with PBEsol, and then, with r²SCAN, the best at each charge that the defect held. A relaxation stops, often at its first step in the second functional, once it is predicted to gain under 4 meV more in the first or 8 meV in the second, and that gain is counted. One that runs out of steps may have up to 50 meV left. The size correction (after Kumagai and Oba) uses a static permittivity of 7.0.", "VASP then ran HSE06 on four of the defect's structures and on the perfect cell, with the atoms held. Those are the states that were stable in r²SCAN or might become so, and the hybrid hasn't tested any other charge. The valence-band top is the perfect cell's highest level, moved by r²SCAN's step from its k-point to the true top, and the gap of 6.7 eV is HSE06's by our DFT code.", "As the Fermi level rises through the gap, the defect's charge goes from +1 to 0, then −1. (+1/0) lies 5.62 eV above the valence-band top and 1.04 eV below the conduction-band bottom. (0/−1) lies 5.94 eV above the valence-band top and 0.71 eV below the conduction-band bottom.", "Counting from the valence-band top, the study from r²SCAN's energies, in the same gap, has (+1/0) at 5.57 eV; (0/−1) at 5.92 eV.", "At a charge of +1, it has 4 O at 1.98 Å and 6 Li at 2.41 Å, where Li had 4 O at 1.98 Å and 6 Li at 2.29 Å. At a charge of 0, with one unpaired electron and 82% of the atoms' spin on one Zn and four O, it has 4 O at 2.14 Å and 6 Li at 2.37 Å, where Li had 4 O at 1.98 Å and 6 Li at 2.29 Å. At a charge of −1, it has 4 O at 2.30 Å and 6 Li at 2.30 to 2.33 Å, where Li had 4 O at 1.98 Å and 6 Li at 2.29 Å.", "HSE06 often makes so wide a gap too narrow, by a few tenths of an eV or, in the widest, by over 2 eV, so levels may lie further from one edge or both than is given, and one just inside the true gap may be missed."]}, "run_times": {"this_property": ["Our DFT code, r²SCAN single point (3 atoms, 7×7×7 k-mesh): 1 s on 4 vCPUs (AMD EPYC).", "Our DFT code, HSE06 single point with band energies (3 atoms, 6×6×6 k-mesh, bands at 1 k-point): 3 s on 16 vCPUs (Intel Xeon).", "Our DFT code, r²SCAN single point with band energies (3 atoms, 9×9×9 k-mesh, bands at 4 k-points): 1 s on 4 vCPUs (AMD EPYC).", "Our DFT code, r²SCAN DFPT Γ-point phonons, permittivity and Born charges with their ground state (3 atoms, 7×7×7 k-mesh): 3 s on 4 vCPUs (AMD EPYC).", "pydefect, finite-size charge corrections, 21 runs: 2 to 3 s each on 4 vCPUs, summing to 46 s.", "Its runs, timed or not, include those on the perfect crystal, and the semilocal search for the defect's structures."]}}